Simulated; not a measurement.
{"formula": "LaAl2", "space_group": "P6_3/mmc", "property": "relaxed structure and formation energy", "method": {"name": "r²SCAN", "program": "dft", "known_error": "On alloys and other crystals with few anions or none in our tests, it missed measured formation enthalpies by 0.05 eV per atom and volumes by 1.5% on average. Its competing phases and elements may have used any of our builds. Put on one zero, their energies agreed within 0.13 meV per atom in nine of ten, but about one magnetic run in fifty ended in another state."}, "notes": ["A learned potential took the relaxation's first steps, and DFT finished it. No distortion of lower symmetry was looked for, except any that an order of spins or orbitals brings, so the crystal may be unstable against one.", "The hull is built from a list of measured and predicted phases of these elements, in the same method. Most of those were relaxed by a learned potential and then loosely by DFT, which in a few left the potential's cell as it was.", "The states at the Fermi level are averaged over about 0.1 eV.", "A label such as Al1 counts that element's sites, in the structure's order.", "The formation energy is relative to double hcp La and fcc Al."], "values": {"formation_energy_eV_per_atom": -0.52, "energy_above_hull_meV_per_atom": 21, "cohesive_energy_eV_per_atom": 4.22, "band_gap_eV": 0.0, "states_at_fermi_level_per_eV_per_atom": 0.74, "unenhanced_sommerfeld_coefficient_mJ_per_K2_per_mol_of_atoms": 1.74, "density_g_per_cm3": 4.74, "volume_Å3_per_atom": 22.51, "magnetic_order": "none", "dimensions_of_bonding": 3, "is_polar": false, "nearest_neighbours_Å": {"Al–Al": 2.81, "La–Al": 3.34}, "neighbours": {"La": "12 Al (6 at 3.34, 3 at 3.38 and 3 at 3.42 Å) and 4 La (1 at 3.41 and 3 at 3.57 Å)", "Al1": "6 Al at 2.91 Å and 6 La at 3.38 Å [icosahedron]", "Al2": "6 Al (2 at 2.81, 2 at 2.91 and 2 at 2.94 Å) and 6 La (4 at 3.34 and 2 at 3.42 Å) [icosahedron]"}, "lowest_mixture_of_other_formulas": [{"formula": "LaAl3", "space_group": "P6_3/mmc", "share_of_atoms": 0.667, "formation_energy_eV_per_atom": -0.481, "structure_is_from": "the Materials Project"}, {"formula": "LaAl", "space_group": "Cmcm", "share_of_atoms": 0.333, "formation_energy_eV_per_atom": -0.466, "structure_is_from": "the Materials Project"}], "energy_above_that_mixture_meV_per_atom": -44}, "measured": ["Measured on LaAl2 (cubic Laves, Fd-3m): Sommerfeld coefficient 3.67 mJ/(K²·mol of atoms) (specific heat).", "Measured on LaAl2 (Fd-3m): band gap 0 eV (a metal, no gap).", "Measured on LaAl2 (Fd-3m): density 4.74 g/cm³ (X-ray density).", "Measured on LaAl2 (Fd-3m): formation enthalpy -36 kcal/mol (298 K).", "Measured on Al2La (Fd-3m): formation enthalpy -0.5206 eV/atom.", "Measured on LaAl2 (cubic, Fd-3m): formation enthalpy -151 kJ/mol (298 K)."], "structure": {"cell": {"a": 5.749, "c": 9.435}, "sites": [["La", "4f", "1/3", "2/3", 0.0694], ["Al", "2a", 0, 0, 0], ["Al", "6h", 0.8295, 0.659, 0.25]], "relaxed_in": "r²SCAN", "before_relaxation": {"source": "a calculated one from the Alexandria database", "space_group": "P6_3/mmc", "cell": {"a": 5.749, "c": 9.459}, "sites": [["La", "4f", "1/3", "2/3", 0.0684], ["Al", "2a", 0, 0, 0], ["Al", "6h", 0.8287, 0.6574, 0.25]]}}, "notes_on_the_results": {"notes": ["The crystal lies 21 meV per atom above another structure of this formula, one from the Materials Project in space group Fd-3m. That structure has a formation energy of −0.541 eV per atom and 22.4 Å³ per atom, and is listed with 6 atoms in its primitive cell. On its own mesh of k-points, that structure's gap is zero in r²SCAN. The Materials Project or the COD lists a sample in that space group.", "No lower state came from starting with parallel or opposed spins."]}, "run_times": {"relaxation_and_ground_state": ["The learned potential PET-MAD, first guess at the structure, which DFT may not use (12 atoms): 12 s on 4 vCPUs (AMD EPYC).", "r²SCAN single point, 9 runs (12 atoms): from 9 s (144 k-points, light settings) to 21 s (144 k-points, spin-polarised, light settings) on 4 vCPUs (AMD EPYC), summing to 2.2 min.", "r²SCAN single point, 2 runs (24 atoms, 72 k-points, spin-polarised, light settings): 13 s each on 16 vCPUs (AMD EPYC).", "r²SCAN relaxation, 2 runs (12 atoms): 9 s (196 k-points, 5 steps) and 13 s (486 k-points, 6 steps) on 16 vCPUs (AMD EPYC).", "r²SCAN single point with band energies (12 atoms, 245 k-points, bands at 90 k-points): 10 s on 16 vCPUs (AMD EPYC).", "Together these used 25 vCPU-minutes."]}}